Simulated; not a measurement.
{"formula": "Ag2CdSiS4", "space_group": "Pmn2_1", "property": "Seebeck coefficient against doping and temperature", "of": {"carriers": "electrons"}, "method": {"name": "Boltzmann equation at a constant relaxation time, on HSE06's bands with spin–orbit coupling, as our own script fitted them to its levels and r²SCAN's", "program": "The DFT code and BoltzTraP2 26.3.1", "known_error": "In our only tests with gaps over 1 eV in r²SCAN, on three oxides and TiCoSb, whose gaps reach 2.2 eV, it fell short of all 14 measured coefficients, typically by a third."}, "notes": ["BoltzTraP2 interpolated the bands from 105 k-points that symmetry leaves distinct, and misses further points near the edges by about 1 meV.", "Each mass is that of one parabolic band with as many electrons and the same conductivity or Seebeck coefficient.", "The values without an axis are for grains of all orientations side by side.", "While one sign of carrier conducts, the coefficient depends on how the relaxation time changes with energy, and not on its length. The second set of values has scattering in proportion to the density of states, which in doped crystals missed measurements by more, nearly always falling short, and sometimes had the wrong sign.", "The highest power factor is sought among the dopings of 10¹⁷ to 10²¹ per cm³ that give the coefficient the carriers' own sign, and leave the Fermi level within 0.5 eV of the gap.", "Doping only moves the Fermi level in the static crystal's bands, which is crude at 10²¹ per cm³. Phonon drag and polarons are left out, and whether the crystal can be so doped or so heated isn't calculated.", "The remaining notes are on the crystal's structure and ground state.", "r²SCAN puts Cu's and Ag's filled d levels too high, so such a compound's gap is typically 0.6 to 1.1 eV too narrow, and can close."], "caution": "Some of these results are doubtful; see the notes after them.", "values": {"net_doping_per_cm3": [1e+18, 1e+19, 1e+20, 1e+21], "seebeck_coefficient_microvolt_per_K": {"300 K": [-305, -130, -35, null], "600 K": [-396, -206, -68, null], "900 K": [-451, -258, -99, null]}, "seebeck_coefficient_with_scattering_by_density_of_states_microvolt_per_K": {"300 K": [-255, -92, -15, null], "600 K": [-343, -158, -33, null], "900 K": [-394, -203, -52, null]}, "seebeck_coefficient_by_axis_microvolt_per_K": {"a": {"300 K": [-306, -130, -36, null], "600 K": [-397, -208, -70, null], "900 K": [-453, -260, -103, null]}, "b": {"300 K": [-305, -129, -34, null], "600 K": [-395, -206, -67, null], "900 K": [-450, -256, -97, null]}, "c": {"300 K": [-305, -129, -34, null], "600 K": [-395, -205, -66, null], "900 K": [-449, -256, -96, null]}}, "conductivity_over_relaxation_time_1e18_per_ohm_m_s": {"300 K": [0.12, 1.2, 9.6, null], "600 K": [0.11, 1.1, 9.4, null], "900 K": [0.11, 1.0, 9.1, null]}, "conductivity_over_relaxation_time_by_axis_1e18_per_ohm_m_s": {"a": {"300 K": [0.12, 1.2, 10, null], "600 K": [0.12, 1.2, 10, null], "900 K": [0.11, 1.1, 10, null]}, "b": {"300 K": [0.11, 1.1, 8.8, null], "600 K": [0.1, 1.0, 8.6, null], "900 K": [0.097, 0.96, 8.3, null]}, "c": {"300 K": [0.12, 1.2, 9.7, null], "600 K": [0.12, 1.1, 9.5, null], "900 K": [0.11, 1.1, 9.1, null]}}, "fermi_level_above_the_conduction_band_bottom_eV": {"300 K": [-0.02, 0.06, 0.3, null], "600 K": [-0.11, 0.03, 0.29, null], "900 K": [-0.21, -0.02, 0.28, null]}, "conductivity_mass_in_electron_masses": {"300 K": [0.24, 0.24, 0.29, null], "600 K": [0.25, 0.26, 0.3, null], "900 K": [0.27, 0.27, 0.31, null]}, "seebeck_mass_in_electron_masses": {"300 K": [0.23, 0.23, 0.25, null], "600 K": [0.23, 0.24, 0.25, null], "900 K": [0.24, 0.24, 0.25, null]}, "highest_power_factor_over_relaxation_time_1e10_W_per_m_K2_s": {"300 K": 1.9, "600 K": 5.3, "900 K": 9.4}, "doping_at_that_power_factor_per_cm3": {"300 K": 9e+18, "600 K": 3e+19, "900 K": 5e+19}, "seebeck_coefficient_at_that_power_factor_microvolt_per_K": {"300 K": -135, "600 K": -136, "900 K": -139}, "gap_of_these_bands_eV": 2.2}, "structure": {"cell": {"a": 7.648, "b": 7.045, "c": 6.606}, "sites": [["Ag", "4b", 0.2397, 0.173, 0], ["Cd", "2a", 0, 0.3633, 0.4814], ["Si", "2a", 0, 0.6766, 0.9834], ["S", "2a", 0, 0.3945, 0.8679], ["S", "2a", 0, 0.6815, 0.3057], ["S", "4b", 0.2263, 0.8279, 0.88]], "relaxed_in": "r²SCAN", "starting_structure": "a calculated one from the Materials Cloud three-dimensional crystals database, as copied in the data set Massive Atomic Diversity"}, "ground_state": {"method": "r²SCAN", "program": "dft", "energy_above_hull_meV_per_atom": 0, "magnetic_order": "none"}, "notes_on_the_results": {"notes": ["The bands are r²SCAN's, corrected by a fit to HSE06's own levels at 38 k-points. Near the edges the fit misses a point that is left out of it by about 1 meV, on average.", "The bands have a gap of 2.20 eV, against a gap of 1.51 eV in r²SCAN with spin–orbit coupling.", "Within 0.3 eV of their bottom, the conduction bands have minima at Γ (one valley).", "A null Seebeck coefficient at one doping is where the Fermi level would lie over 0.5 eV beyond the gap, which wasn't calculated."]}, "run_times": {"this_property": ["r²SCAN+SOC single point with band energies, 4 runs (16 atoms, 36 k-points): from 54 s (bands at 8 k-points) to 3.0 min (bands at 59 k-points) on 16 vCPUs, summing to 7.1 min.", "Gaussian-process model of a hybrid's correction to the bands, 3 runs: 1 to 2 s each on 4 vCPUs (AMD EPYC), summing to 4 s.", "HSE06+SOC single point with band energies, 5 runs (16 atoms, 3×3×3 k-mesh, bands at 6 k-points, light settings): 4.8 to 5.8 min each on 32 vCPUs (AMD EPYC), summing to 26 min.", "BoltzTraP2, band interpolation and Boltzmann transport (16 atoms, 16 bands, 105 irreducible k-points): 5 s on 4 vCPUs (AMD EPYC).", "BoltzTraP2, band interpolation and search for valleys (16 atoms, 16 bands, 105 irreducible k-points): 2 s on 4 vCPUs (AMD EPYC).", "Together these used 16 vCPU-hours."]}}